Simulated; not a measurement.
{"formula": "K3AmO4", "space_group": "P2/c", "property": "effective masses", "method": {"name": "r²SCAN without spin–orbit coupling or phonons, as the bare bands' conductivity masses, averaged over each edge's carriers at 300 K", "program": "The DFT code and BoltzTraP2 26.3.1"}, "notes": ["A carrier's mass is the harmonic mean over directions.", "The distance to the next band is the least at one k-point, among the states within 0.1 eV of the edge.", "A density-of-states mass is that of one band with both spins which would hold as many carriers.", "The moments are held in their order, which a real crystal may have lost at 300 K. Another order, even of nearly the same energy, can halve or double a heavy mass.", "Values are capped at 50 mₑ. A heavier mass is only rough, and the interpolation's noise can make it far too light.", "In reality an actinide's 5f bands are much changed by spin–orbit coupling and by correlation, which are left out, so the figures for any edge that is made of them are only a rough guide.", "Coordinates of k are in the reciprocal axes of the conventional cell.", "The remaining notes are on the crystal's structure and ground state.", "Nearly all the compounds of Am from which the hull is built are copies of like elements' compounds, so a missing competing phase is likelier than usual.", "A partly filled 5f shell has several states in r²SCAN, and a calculation can end in one that is up to 0.1 eV per atom above the lowest, with another gap and another ranking of the magnetic orders. In our tests against measurement, r²SCAN bound trivalent americium too weakly, by about 0.8 eV for each Am atom, and tetravalent by 0.4. So it can make americium divalent where it really isn't.", "r²SCAN puts the filled 5f levels of americium too high and the empty ones too low, so the real gap may be much wider than r²SCAN's, as it was by 1.5 to 2 eV in our tests of three dioxides.", "r²SCAN can choose the wrong magnetic order, or give one to a crystal that really has none."], "caution": "Some of these results are doubtful; see the notes after them.", "values": {"electron_mass_mₑ": 6.2, "electron_masses_by_direction_mₑ": {"at 5° from c": 2.4, "at 5° from the normal to the bc plane": 14, "along b": "over 50"}, "electron_density_of_states_mass_mₑ": 5.5, "effective_density_of_conduction_states_at_300_K_per_cm3": 3.2e+20, "conduction_bottom_at": "zone-boundary point k = (0.5, 0, 0)", "distance_to_the_next_conduction_band_of_its_spin_eV": 0.53, "distance_to_the_conduction_bottom_of_the_other_spin_eV": 2.22, "hole_mass_mₑ": 6.8, "hole_masses_by_direction_mₑ": {"at 8° from the normal to the ab plane": 4.0, "at 8° from a": 9.7, "along b": 12}, "hole_density_of_states_mass_mₑ": 5.5, "effective_density_of_valence_states_at_300_K_per_cm3": 3.3e+20, "valence_top_at": "near k = (0.44, 0, −0.48)", "distance_to_the_next_valence_band_of_its_spin_eV": 0.0, "distance_to_the_valence_top_of_the_other_spin_eV": 1.05}, "structure": {"cell": {"a": 6.525, "b": 7.412, "c": 6.172, "beta": 109.32}, "sites": [["K", "2e", 0, 0.1205, 0.25], ["K", "2e", 0, 0.6302, 0.25], ["K", "2f", 0.5, 0.3858, 0.25], ["Am", "2f", 0.5, 0.886, 0.25], ["O", "4g", 0.2937, 0.3102, 0.5619], ["O", "4g", 0.3174, 0.09, 0.0062]], "relaxed_in": "r²SCAN", "starting_structure": "a guess, made by putting other elements into another crystal's structure, with its cell estimated from like compounds, by learned potentials and a fit to DFT's volumes"}, "ground_state": {"method": "r²SCAN", "program": "dft", "energy_above_hull_meV_per_atom": 0, "magnetic_order": "ferromagnetic", "kind_of_order_is_decided_in_this_method": false}, "notes_on_the_results": {"notes": ["Electrons, whose edge lies at the zone-boundary point k = (0.5, 0, 0): 2.44 mₑ at 5° from c, 14.1 at 5° from the normal to the bc plane and over 490 along b, with a harmonic mean of 6.22. Their density-of-states mass, that of one band with both spins which would hold as many carriers as all their valleys do, is 5.48 mₑ. At the edge's own wavevector, the next band of its spin lies 0.83 eV higher. Among the states within 0.1 eV of the edge, that vertical distance falls to about 0.53 eV. The other spin's edge lies about 2.22 eV higher.", "The gap of these bands, 0.51 eV, is well under HSE06's, 2.07, so their edges may be other states than the real ones, or have other shapes.", "The remaining notes are on the crystal's structure and ground state.", "The ground state's moments on americium are the spins alone, without the orbital moments that spin–orbit coupling brings. The real moments on americium, and their order, may be quite different, or they may vanish.", "The magnetic order is undecided, since the lowest states are too close to rank with confidence."], "on_the_method": {"known_error": "We have no test on magnets or on bands as narrow as its electrons' and holes', whose masses depend strongly on the functional, and whose real carriers often hop as small polarons."}}, "run_times": {"this_property": ["r²SCAN single point with band energies, 6 runs (16 atoms, 144 k-points, spin-polarised): from 48 s (bands at 8 k-points) to 2.8 min (bands at 295 k-points) on 16 vCPUs (Intel Xeon), summing to 8.8 min.", "BoltzTraP2, band interpolation and Boltzmann transport (16 atoms, 8 bands, 326 irreducible k-points): 5 s on 4 vCPUs (AMD EPYC).", "Together these used 2.4 vCPU-hours."]}}